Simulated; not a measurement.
{"formula": "Nb3O7Cl", "space_group": "Pnma", "property": "orbital make-up of the electronic states", "method": {"name": "r²SCAN, with Löwdin's projections of the states", "program": "our DFT code", "known_error": "In our tests on 61 crystals, our DFT code and VASP agreed within 0.05 eV on a centre and 1 point on a share nine times in ten, but another choice of orbitals often changes a share by 10 to 60% of itself, and typically moves a centre by 0.1 eV, or by 0.3 for an early metal's d and 0.7 for a metal's p."}, "notes": ["Our DFT code projects the states on free atoms' orbitals, made orthogonal by Löwdin's method, and our own script averages over energy, so counts and shares are approximate.", "A shell's centre is the mean energy of the middle 80% of its filled states, over all its element's atoms, and its marks are the means around their 10% and 90% points. Its count includes its share of the bonds, so a formally empty shell has one too.", "What a shell has below the lowest energy that is counted, as in the 2s bands of N, O and F, is left out, so its count can be short.", "Energies are from the valence-band top, and states are counted down to −12 eV. A shell may have gaps between its marks, so its centre is a mean and needn't be a level. Weight in a distant band can pull a mark far out, and the centre too.", "The shares of the highest filled and the lowest empty state are means over any states that are degenerate with them. Those within 0.3 eV can differ, since a flatter band nearby can outweigh that state.", "The rest of the states lies in shells that aren't named, such as most elements' outer s, or in no orbital, as between the atoms. Most metals' empty p shells aren't projected on, so their neighbours' counts and shares take in part of that weight.", "The remaining notes are on the crystal's structure and ground state.", "The gap in r²SCAN is typically 20 to 30% too narrow, by our tests."], "structure": {"cell": {"a": 15.595, "b": 10.953, "c": 3.847}, "sites": [["Nb", "4c", 0.0307, 0.25, 0.0474], ["Nb", "8d", 0.164, 0.5361, 0.0011], ["O", "4c", 0.0242, 0.25, 0.5137], ["O", "8d", 0.0668, 0.6253, 0.9943], ["O", "8d", 0.1139, 0.1163, 0.0056], ["O", "8d", 0.2001, 0.5298, 0.5021], ["Cl", "4c", 0.2587, 0.25, 0.5066]], "relaxed_in": "r²SCAN", "starting_structure": "a measured one from the Crystallography Open Database"}, "values": {"filled_shells": {"Nb 4d": {"electrons_per_atom": 2.5, "centre_eV": -3.73, "lower_mark_eV": -5.3, "upper_mark_eV": -1.8}, "O 2p": {"electrons_per_atom": 4.8, "centre_eV": -2.57, "lower_mark_eV": -4.8, "upper_mark_eV": -0.8}, "Cl 3p": {"electrons_per_atom": 5.5, "centre_eV": -0.9, "lower_mark_eV": -3.1, "upper_mark_eV": -0.1}}, "shares_within_0.3_eV_of_the_valence_band_top_percent": {"Cl 3p": 66, "O 2p": 31, "Nb 4d": 2, "the rest": 1}, "shares_within_0.3_eV_of_the_conduction_band_bottom_percent": {"Nb 4d": 91, "O 2p": 6, "Cl 3p": 1, "the rest": 1}, "shares_of_the_highest_filled_state_percent": {"Cl 3p": 82, "O 2p": 16, "Nb 4d": 1, "the rest": 1}, "shares_of_the_lowest_empty_state_percent": {"Nb 4d": 94, "O 2p": 5, "the rest": 1}}, "ground_state": {"method": "r²SCAN", "program": "our DFT code", "energy_above_hull_meV_per_atom": 0, "magnetic_order": "none"}, "run_times": {"this_property": ["Our DFT code, r²SCAN single point with density of states (44 atoms, 63 k-points, 300-point k-mesh for the density of states): 87 s on 16 vCPUs (AMD EPYC)."]}}